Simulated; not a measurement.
{"stack": "Si₂N₂O on Si(001)", "model": "The clean cell has 244 atoms and is 11.5 × 11.5 Å in the plane. It repeats 18 Å of Si and 10 Å of amorphous Si₂N₂O, with no vacuum. In the plane the Si has r²SCAN's lattice constant (a = 5.444 Å). The film is one small, fully bonded network of about 2.9 g/cm³, which stands in for the glass. The channel's atoms with one, two and three bonds to O or N number 2, 6 and 1 at interface 1, and 2, 6 and 1 at interface 2. The cell is one of 48 networks that were annealed by switching bonds under a model of springs, with eight H atoms on chosen sorts of site. The learned potential PET-MAD relaxed the lowest, and r²SCAN chose among eight for a low energy, a clean gap, a small field in the channel and a usual density. The first choice broke bonds as it aged, and this is a later one. The cell was aged until 47 anneals and pushes with PET-MAD proposed nothing that r²SCAN put 0.01 eV lower. r²SCAN then relaxed its atoms and its period. A real interface has many local structures, and this is only one.", "method": "Plane-wave PAW DFT, with waves that fade out about a cutoff of 510 eV and end at 561, the one k-point (¼, ¼, ¼) and 0.01 eV of Gaussian smearing. The meta-GGA r²SCAN and the screened hybrid HSE06 each relaxed all the atoms, at a fixed lattice. A layer's band edges are calculated apart, in the same functional on a k-mesh, and lined up by the potential at its inner atoms. They are the bulk material's, and lack a thin layer's confinement, though a monolayer's are those of the lone sheet. A crystal's have r²SCAN's shift from spin–orbit coupling, which nothing else has, and a glass's lie in the tails of its bands. The edges of Si are its own crystal's, unstrained, over the whole zone and with r²SCAN's shift from spin–orbit coupling. The edges of amorphous Si₂N₂O are the mean highest filled and lowest empty levels of 6 bulk cells of about 110 atoms, less any on an atom that lacks a bond. They lie in its bands' tails, lack spin–orbit coupling, and in HSE06 scatter by 0.15 and 0.21 eV. Learned potentials quenched those cells, which were picked from more for a low energy and a wide gap, and DFT relaxed them.", "known_errors": "Against 36 measured valence offsets at insulators, HSE06 was 0.73 eV off on average (36% of their size), mostly too low. That missed our marks, but beat predicting no change between like cases. Against 21 measured barriers for electrons, counted from either edge of the channel, HSE06 was 0.62 eV off on average (19% of their size). That missed our marks, but beat predicting no change between like cases. Laboratories differ by over 1 eV on several of these pairs, and many samples have an interlayer that these stacks lack. So small an interface with a glass has a dipole of its own: over the unstrained models of SiO₂ on Si(001), HSE06's barrier for holes runs from 3.4 to 4.1 eV, a range of 18%. G₀W₀'s edges aren't shown to be better than the hybrids'. It has no vertex terms or vibrations, its gap of Si is 1.41 eV, or 26% over the 1.12 measured at room temperature, and a start from r²SCAN made seven crystals' gaps 6 to 15% narrower.", "band_offsets": [{"at": "interface 1, Si(001) under Si₂N₂O", "from": "Si", "into": "amorphous Si₂N₂O", "barrier for holes, eV": {"HSE06": 1.5, "HISS": 1.8, "TASK": 1.39, "r²SCAN": 1.14}, "barrier for electrons, eV": {"HSE06": 2.38, "HISS": 2.68, "TASK": 2.9, "r²SCAN": 2.17}}, {"at": "interface 2, Si(001) under Si₂N₂O", "from": "Si", "into": "amorphous Si₂N₂O", "barrier for holes, eV": {"HSE06": 1.78, "HISS": 2.08, "TASK": 1.65, "r²SCAN": 1.42}, "barrier for electrons, eV": {"HSE06": 2.1, "HISS": 2.4, "TASK": 2.64, "r²SCAN": 1.89}}], "layers": [{"material": "Si", "heights_angstrom": [0.0, 18.2], "bulk_gap_eV": {"HSE06": 1.13, "HISS": 1.41, "TASK": 1.0, "r²SCAN": 0.76}, "the edges' shifts by G₀W₀ from HSE06, in the bulk crystal, eV": {"valence": -0.55, "conduction": -0.27}, "HSE06's slope of an electron's energy along z, eV/nm, by a fit that is drawn towards zero where the sites scatter": 0.03}, {"material": "amorphous Si₂N₂O", "heights_angstrom": [18.2, 28.1], "bulk_gap_eV": {"HSE06": 5.01, "HISS": 5.88, "TASK": 5.3, "r²SCAN": 4.07}, "HSE06's slope of an electron's energy along z, eV/nm, by a fit that is drawn towards zero where the sites scatter": -0.34}], "this_cell's_own_gap_at_its_k_point_eV": {"HSE06": 1.71, "HISS": 2.0, "TASK": 1.6, "r²SCAN": 1.3}, "structure_in_HSE06": {"lattice_angstrom": [[11.549, 0.0, 0.0], [0.0, 11.549, 0.0], [-0.058, 0.234, 28.061]], "symbols": ["Si", "Si", "Si", "Si", "Si", "Si", "Si", "Si", "Si", "Si", "Si", "Si", "Si", "Si", "Si", "Si", "Si", "Si", "Si", "Si", "Si", "Si", "Si", "Si", "Si", "Si", "Si", "Si", "Si", "Si", "Si", "Si", "Si", "Si", "Si", "Si", "Si", "Si", "Si", "Si", "Si", "Si", "Si", "Si", "Si", "Si", "Si", "Si", "Si", "Si", "Si", "Si", "Si", "Si", "Si", "Si", "Si", "Si", "Si", "Si", "Si", "Si", "Si", "Si", "Si", "Si", "Si", "Si", "Si", "Si", "Si", "Si", "Si", "Si", "Si", "Si", "Si", "Si", "Si", "Si", "Si", "Si", "Si", "Si", "Si", "Si", "Si", "Si", "Si", "Si", "Si", "Si", "Si", "Si", "Si", "Si", "Si", "Si", "Si", "Si", "Si", "Si", "Si", "Si", "Si", "Si", "Si", "Si", "Si", "Si", "Si", "Si", "Si", "Si", "Si", "Si", "Si", "Si", "H", "H", "N", "N", "N", "N", "N", "N", "N", "N", "N", "N", "N", "N", "N", "N", "N", "N", "N", "N", "N", "N", "N", "N", "N", "N", "N", "N", "N", "N", "N", "N", "N", "N", "N", "N", "N", "N", "N", "N", "N", "N", "N", "N", "N", "N", "N", "N", "N", "H", "N", "H", "N", "H", "N", "H", "Si", "H", "Si", "H", "Si", "Si", "Si", "Si", "Si", "Si", "Si", "Si", "Si", "Si", "Si", "Si", "Si", "Si", "Si", "Si", "Si", "Si", "Si", "Si", "Si", "Si", "Si", "Si", "Si", "Si", "Si", "Si", "Si", "Si", "Si", "Si", "Si", "Si", "Si", "Si", "Si", "Si", "Si", "Si", "Si", "O", "O", "O", "O", "O", "O", "O", "O", "O", "O", "O", "O", "O", "O", "O", "O", "O", "O", "O", "O", "O", "O", "O", "O", "O"], "positions_angstrom": [[2.08, 4.02, 1.14], [1.36, 7.76, 0.91], [5.88, 7.63, 0.86], [1.38, 0.33, 0.89], [6.55, 11.5, 0.67], [5.1, 3.69, 0.94], [9.5, 3.91, 0.73], [10.48, 7.8, 1.01], [9.7, 0.1, 0.98], [1.89, 9.8, 2.04], [1.92, 5.98, 2.37], [5.96, 9.65, 2.09], [1.67, 2.08, 2.41], [5.58, 5.71, 2.19], [5.82, 1.81, 2.12], [9.76, 9.68, 2.26], [9.62, 5.87, 2.09], [9.53, 2.06, 2.25], [0.09, 9.75, 3.62], [11.48, 5.77, 3.6], [11.36, 2.04, 3.75], [3.9, 9.76, 3.38], [3.83, 5.93, 3.69], [7.78, 9.62, 3.57], [3.81, 1.91, 3.49], [7.64, 5.81, 3.45], [7.63, 1.99, 3.6], [11.48, 3.95, 5.05], [11.53, 7.76, 4.92], [3.86, 7.9, 4.91], [11.51, 0.07, 5.01], [3.83, 0.04, 4.89], [3.83, 3.88, 4.87], [7.67, 3.94, 4.9], [7.68, 7.71, 4.91], [7.7, 11.58, 4.91], [1.93, 3.89, 6.27], [1.92, 7.79, 6.27], [5.77, 7.8, 6.3], [1.93, 0.07, 6.3], [5.76, 0.06, 6.26], [5.74, 3.94, 6.25], [9.54, 3.94, 6.34], [9.6, 7.75, 6.3], [9.58, 11.59, 6.34], [1.9, 9.7, 7.66], [1.94, 5.83, 7.61], [5.76, 9.72, 7.66], [1.92, 2.0, 7.65], [5.73, 5.84, 7.64], [5.76, 2.01, 7.61], [9.58, 9.68, 7.69], [9.59, 5.84, 7.69], [9.58, 2.0, 7.67], [11.53, 9.69, 9.02], [0.01, 5.8, 8.98], [11.53, 2.0, 9.0], [3.83, 9.72, 9.02], [3.82, 5.82, 9.01], [7.66, 9.72, 9.05], [3.85, 2.02, 8.99], [7.65, 5.83, 9.03], [7.66, 2.01, 9.01], [-0.01, 3.9, 10.4], [0.0, 7.72, 10.32], [3.82, 7.76, 10.33], [-0.02, 0.09, 10.36], [3.84, 0.13, 10.37], [3.82, 3.91, 10.42], [7.66, 3.9, 10.41], [7.64, 7.77, 10.36], [7.66, 0.12, 10.41], [1.89, 3.9, 11.82], [1.92, 7.76, 11.69], [5.72, 7.73, 11.71], [1.91, 0.16, 11.72], [5.73, 0.13, 11.77], [5.73, 3.88, 11.79], [9.61, 3.89, 11.76], [9.61, 7.73, 11.63], [9.61, 0.11, 11.73], [1.91, 9.74, 12.95], [1.92, 5.87, 13.11], [5.69, 9.68, 12.99], [1.89, 2.0, 13.26], [5.74, 5.82, 13.11], [5.72, 2.01, 13.26], [9.63, 9.66, 12.95], [9.57, 5.86, 13.06], [9.66, 1.98, 13.18], [0.0, 9.83, 14.28], [11.49, 5.99, 14.39], [11.52, 2.04, 14.69], [3.77, 9.7, 14.34], [3.85, 5.8, 14.51], [7.67, 9.55, 14.2], [3.79, 1.98, 14.71], [7.67, 5.78, 14.46], [7.73, 1.94, 14.53], [0.0, 4.19, 15.85], [-0.02, 8.0, 15.67], [3.77, 7.8, 15.72], [11.44, 11.49, 15.94], [3.79, 11.44, 15.91], [3.81, 4.0, 16.08], [7.81, 3.9, 15.9], [7.6, 7.75, 15.73], [7.66, 11.37, 15.59], [1.8, 4.64, 17.33], [1.85, 7.87, 17.09], [5.65, 8.17, 17.06], [1.83, 11.1, 17.26], [5.85, 10.69, 16.89], [5.89, 3.67, 17.23], [9.73, 4.43, 17.31], [9.55, 8.23, 16.91], [9.36, 11.12, 17.16], [9.77, 6.59, 18.46], [10.05, 3.36, 18.27], [10.07, 7.94, -0.4], [4.73, 8.59, 21.43], [6.03, 11.14, 21.99], [6.09, 2.19, 18.26], [8.38, 3.88, 27.38], [5.38, 6.39, 23.47], [2.19, 2.14, 23.96], [8.53, 11.58, 24.9], [1.94, 0.66, 18.61], [0.8, 4.26, 23.43], [10.79, 3.99, 27.7], [9.23, 8.8, 20.94], [9.8, 1.74, 26.33], [8.71, 10.98, 22.34], [1.91, 9.44, 17.98], [3.45, 3.56, 28.43], [8.24, 3.02, 19.96], [6.3, 4.69, 18.62], [11.02, 7.04, 19.64], [1.64, 3.23, 26.34], [3.06, 3.88, 21.88], [2.53, 10.62, 20.61], [8.14, 0.3, 28.01], [3.49, 4.32, 24.44], [1.98, 7.66, 27.39], [8.04, 1.77, 22.48], [3.37, 2.05, 19.97], [6.87, 1.96, 26.14], [10.75, 1.42, 23.21], [10.53, 6.5, 23.95], [9.73, 9.13, 23.91], [2.58, 9.25, 22.99], [0.69, 5.51, 25.86], [3.07, 6.58, 22.51], [11.27, 0.46, 28.23], [1.34, 5.31, 20.78], [9.1, 9.59, 18.05], [1.69, 6.3, 18.03], [2.11, 7.91, 20.34], [4.86, 11.21, 19.6], [0.87, 8.21, 24.84], [0.81, 2.49, 20.93], [3.21, 6.8, 25.4], [9.87, 4.35, 25.03], [4.13, 2.08, 25.97], [7.5, 0.48, 19.88], [4.11, 5.13, 19.99], [5.16, 2.03, 23.39], [6.04, 2.54, 23.41], [7.17, 8.47, 22.74], [6.79, 8.82, 23.62], [5.41, 11.36, 24.82], [5.2, 10.42, 25.14], [8.26, 7.16, 19.09], [7.91, 6.68, 19.91], [2.18, 9.35, 24.64], [1.75, 10.68, 24.94], [8.44, 3.26, 21.68], [7.7, 4.43, 22.12], [3.87, 2.61, 24.3], [10.85, 8.4, 20.72], [9.21, 10.04, 25.28], [7.49, 0.34, 21.59], [8.69, 9.29, 22.48], [6.64, 3.26, 19.5], [4.12, 3.41, 20.66], [2.42, 10.77, 22.28], [5.42, 0.99, 26.07], [5.52, 10.02, 20.75], [1.73, 2.21, 19.42], [8.85, 1.46, 19.49], [3.0, 5.47, 21.24], [1.51, 6.98, 25.87], [0.81, 1.09, 23.89], [0.86, 4.18, -0.8], [3.08, 8.13, 21.8], [10.85, 2.07, 21.59], [9.14, 0.72, 23.4], [3.54, 7.95, 26.65], [3.32, 0.34, 19.71], [8.26, 0.99, 26.37], [11.09, 8.07, 23.75], [11.31, 5.1, 24.42], [6.88, 3.63, 26.61], [6.53, 5.98, 24.62], [9.2, 5.94, 24.83], [5.91, 7.45, 22.1], [8.3, 8.86, 19.47], [7.7, 7.72, 26.6], [1.89, 3.69, 24.68], [5.5, 5.97, 19.42], [1.34, 3.9, 21.79], [3.78, 5.98, 23.99], [6.16, 0.5, 18.73], [10.98, 0.48, 26.54], [1.66, 9.45, 19.69], [1.12, 6.55, 19.68], [9.76, 3.44, 26.45], [2.94, 2.43, 27.15], [5.13, 0.32, 23.23], [5.71, 3.12, 20.84], [6.82, 9.39, 19.93], [1.08, 11.43, 22.84], [-0.03, 8.18, 22.19], [10.04, 3.49, 21.78], [4.7, 8.02, 27.73], [8.09, 9.2, 26.11], [5.33, 7.26, 18.42], [3.61, 11.72, 22.74], [2.41, 1.01, 27.79], [7.95, 6.05, 23.87], [6.26, 6.47, 20.82], [3.44, 9.3, 25.74], [5.45, 11.68, 27.46], [6.44, 7.14, 25.76], [0.09, 9.65, 20.04], [9.29, 1.0, 18.01], [1.5, 3.5, 18.48], [5.8, 4.22, 27.61], [10.12, 1.17, 20.44], [7.29, 7.72, 28.16], [6.55, 4.49, 25.26], [10.41, 10.49, 26.28], [0.56, 0.71, 25.45], [8.91, 6.69, 26.25]]}, "run_times": ["r²SCAN relaxation (244 atoms): 43 s on 16 vCPUs (AMD EPYC).", "r²SCAN single point with a search for lower states in the DFT code (244 atoms): 87 s on 16 vCPUs (AMD EPYC).", "HSE06 relaxation (244 atoms): 251 s on 16 vCPUs (AMD EPYC).", "HSE06 single point with a search for lower states in the DFT code (244 atoms): 364 s on 32 vCPUs (AMD EPYC).", "HISS single point with a search for lower states in the DFT code (244 atoms): 365 s on 32 vCPUs (AMD EPYC).", "TASK single point with a search for lower states in the DFT code (244 atoms): 93 s on 16 vCPUs (AMD EPYC)."]}